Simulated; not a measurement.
{"formula": "Nb6NiAs2", "space_group": "P-62m", "property": "optical response and colour of a metal", "method": {"name": "r²SCAN", "program": "dft", "known_error": "In our tests on 21 metals, its reflectance near 633 nm missed the measured one by 4 percentage points in the median, but by 19 to 28 in copper, TiN and AuAl₂, and in an earlier test by 38 in VN."}, "notes": ["The spectrum is that of independent particles, without local fields or spin–orbit coupling. The free electrons' damping isn't calculated, but taken as 0.1 eV. The transitions between bands are smeared by 0.1 eV, and their lifetimes, which would smooth peaks and dips, are left out.", "A reflectance is a flat surface's at normal incidence, and the colour is that of its mirror reflection in daylight. They and ε are means over polarisations. The film is free-standing and has that mean ε, and the sunlight is AM1.5G. The sphere is far smaller than the wavelength, and a value for a range is a mean over photon energy.", "The lowest plasmon is taken as the first energy at which ε₁ rises through zero with an ε₂ under 2, or under 5 if that zero is sharp. The strongest peak of energy loss can lie far higher. Over 8 eV ε₁ often grazes zero, so the plasmon can be many eV wide, and another zero could have counted. Its energy hasn't been tested against measurement."], "structure": {"cell": {"a": 7.01, "c": 3.511}, "sites": [["Nb", "3f", 0.4112, 0, 0], ["Nb", "3g", 0.7516, 0, 0.5], ["Ni", "1a", 0, 0, 0], ["As", "2d", "1/3", "2/3", 0.5]], "relaxed_in": "r²SCAN", "starting_structure": "a calculated one from the Alexandria database"}, "values": {"unscreened_plasma_energy_of_free_electrons_eV": 2.92, "least_unscreened_plasma_energy_over_polarisations_eV": 2.75, "polarisation_of_plasmon_and_onset": "along c", "lowest_plasmon_eV": 20.05, "interband_onset_eV": null, "reflectance_percent": {"450 nm": 54, "550 nm": 55, "633 nm": 57, "650 nm": 57}, "permittivity_at_633_nm": {"ε1": 2.4, "ε2": 27}, "interband_ε2": {"0.5 eV": 101, "0.75 eV": 68, "1 eV": 39, "1.25 eV": 38, "1.5 eV": 34, "2 eV": 26, "3 eV": 18, "5 eV": 11}, "colour_CIELAB": {"L*": 79, "a*": 1, "b*": 1, "C*": 2}, "sunlight_absorbed_by_an_opaque_piece_percent": 40, "daylight_through_a_10_nm_film_percent": 18, "width_of_hyperbolic_range_eV": 0.0, "absorption_of_a_small_sphere_in_water_um2_per_um3": {"400 to 700 nm": 11, "700 to 1350 nm": 4.2}, "mean_interband_ε2_from_800_to_2500_nm": 52}, "ground_state": {"method": "r²SCAN", "program": "dft", "energy_above_hull_meV_per_atom": 64, "magnetic_order": "none"}, "notes_on_the_results": {"notes": ["The free electrons' plasma energy is 2.92 eV (2.8 across c and 3.2 along c). The plasmon is given for light polarised along c, where the crystal conducts best. That polarisation's ε₁ first rises through zero at 1.06 eV, but with an ε₂ of 37 that is too damped to count as a plasmon. The lowest zero that is sharp, or has little loss, is the plasmon at 20.05 eV.", "For light polarised along c, the ε₂ of the transitions between bands is already over 1 at 0.3 eV, the lowest energy that is looked at, so no onset is given. A clear window, in which it stays under 1 just above the plasmon, is looked for only where the plasmon lies under 5 eV.", "The absorption of a small sphere of it in water has no strong, clear peak between 0.5 and 5 eV, but rises to 48 μm² per μm³ by 5 eV. The sphere's plasmon needs ε₁ near −3.5 and a small ε₂.", "From 2.61 eV to 3.03 eV, ε₁ is negative for one polarisation and positive for another, and that is the widest of several such stretches. But to count as hyperbolic it has to be larger in size than ε₂ in both, and no such range is 0.05 eV wide. Within that stretch it comes nearest at 2.84 eV, where ε is −1.9 + 19i across c and 3.5 + 20i along c."]}, "run_times": {"this_property": ["r²SCAN single point with independent-particle optics (9 atoms, 432 k-points, 146 bands, k·p interpolation between the k-points): 2.6 min on 4 vCPUs (Intel Xeon)."]}}